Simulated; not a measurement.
{"series": "Crystals of Rh with 3 ligands bound by 2 O", "what_changes": "the ligands, or the crystal's form", "about": "These values are gathered from the members' own records, and the series may have further members that aren't given here. A pair of members is compared in the methods that have both. The methods disagree on it if two put it in opposite orders, each by more than any stated margin, and it's otherwise too close to tell if one is within that margin. Signs are counted likewise. A percentage is null where the mean size is within the margin. Agreement between methods doesn't show that they're right.", "quantities": [{"quantity": "the static energy of sublimation, in kJ/mol", "methods_and_checks": ["Plane-wave PAW DFT in VASP 6.6.1, at 520 eV, without spin–orbit coupling. rev-vdW-DF2 relaxed the crystal, with its cell and in its starting symmetry unless a mode at Γ proved clearly unstable, and the free molecule. r²SCAN-D4, r²SCAN+rVV10 and, in all but the dearest crystals, PBE0-D4 are single points on those structures. The compound is taken to stay this crystal and to evaporate whole: melting, other crystal forms, the loss of a ligand and decomposition weren't calculated, so a value doesn't show that it can be sublimed. In a check against measurements, rev-vdW-DF2 met our marks for enthalpies and temperatures, but missed our mark for changes between like compounds. They're mostly halides, carbonyls, cyclopentadienyls and β-diketonates, with no amide or alkoxide. Some vibrations, single points and gases' shapes were redone after its first scores. On 69 measured crystals the enthalpy's mean error was 13% in rev-vdW-DF2, 13% in r²SCAN-D4, 19% in r²SCAN+rVV10 and 11% in PBE0-D4, with biases of +8%, +3%, +17% and +3%. Part of that is the measurements', as two of one compound differ by 13% on average, in the 39 that have several. In rev-vdW-DF2 the change between 92 like pairs was off by 14 kJ/mol (81% of its mean size), with the right sign in 40 of the 53 changes of 10 kJ/mol or more. On 29, the kelvins at which a measured pressure is reached were off by 8%, 12%, 8% and 12%, in that order of methods, and the pressures by a mean 1.0, 1.6, 1.0 and 1.7 powers of ten. For the 16 metal-organics, hypothetical packings included, log10 of the calculated pressure over the measured one averaged +1.2, +1.9, +0.1 and +2.4, and 9 M(acac)3's entropies of sublimation were 12 to 20% too high, which r²SCAN+rVV10's high enthalpies offset. Hypothetical packings were off by 24% in 25 enthalpies and 15% in 6 temperatures, in rev-vdW-DF2. The worst temperature, ZrBr4's, was off by -44%."], "members": [{"member": "Rh(acac)3 (acac is CC(=O)C=C(C)[O-]) in P2_1/c, hypothetical, packed as its analogue in COD 2016084", "rev-vdW-DF2": 147.3, "r²SCAN-D4": 140.1, "r²SCAN+rVV10": 155.9, "PBE0-D4": 136.1}, {"member": "Rh(C5H7O3)3 (C5H7O3 is COC(=O)C=C(C)[O-]) in P-1, hypothetical, packed as its analogue in COD 2224525", "rev-vdW-DF2": 140.8, "r²SCAN-D4": 132.2, "r²SCAN+rVV10": 148.4, "PBE0-D4": 129.5}, {"member": "Rh(C7H9O2)3 (C7H9O2 is CC(=O)C1=C([O-])CCC1) in P2_1/c, hypothetical, packed as its analogue in COD 2234989", "rev-vdW-DF2": 187.8, "r²SCAN-D4": 173.3, "r²SCAN+rVV10": 196.0, "PBE0-D4": 168.0}, {"member": "Rh(C5H6ClO2)3 (C5H6ClO2 is CC(=O)C(Cl)=C(C)[O-]) in C2/c, hypothetical, packed as its analogue in COD 2235089", "rev-vdW-DF2": 146.6, "r²SCAN-D4": 132.9, "r²SCAN+rVV10": 153.5, "PBE0-D4": 130.3}, {"member": "Rh(C9H15O2)3 (C9H15O2 is CCCCC(C(C)=O)=C(C)[O-]) in P-1, hypothetical, packed as its analogue in COD 4345632", "rev-vdW-DF2": 205.6, "r²SCAN-D4": 183.8, "r²SCAN+rVV10": 211.4, "PBE0-D4": 173.5}, {"member": "Rh(C8H13O3)3 (C8H13O3 is CC([O-])=CC(=O)OC(C)(C)C) in P2_1/c, hypothetical, packed as its analogue in COD 2011456", "rev-vdW-DF2": 160.4, "r²SCAN-D4": 142.8, "r²SCAN+rVV10": 167.6, "PBE0-D4": 135.5}, {"member": "Rh(thd)3 (thd is CC(C)(C)C(=O)C=C([O-])C(C)(C)C) in C2/c, hypothetical, packed as its analogue in COD 4110801", "note": "The crystal has no energy in PBE0-D4, whose run failed.", "rev-vdW-DF2": 145.1, "r²SCAN-D4": 124.7, "r²SCAN+rVV10": 149.1}, {"member": "Rh(hfac)3 (hfac is FC(F)(F)C(=O)C=C([O-])C(F)(F)F) in P2_1/c, hypothetical, packed as its analogue in COD 4318157", "rev-vdW-DF2": 121.1, "r²SCAN-D4": 125.1, "r²SCAN+rVV10": 155.0, "PBE0-D4": 106.3}], "agreement": {"margin": 2.0, "all methods": {"on_each_member's_sign": {"agree": 8, "disagree": 0}, "on_each_pair's_order": {"agree": 19, "disagree": 3, "too_close_to_tell": 6}}, "r²SCAN-D4 against rev-vdW-DF2": {"on_each_member's_sign": {"agree": 8, "disagree": 0}, "on_each_pair's_order": {"agree": 23, "disagree": 1, "too_close_to_tell": 4}, "mean_difference": -12.5, "mean_absolute_difference_as_percent_of_the_mean_size": 8.6, "mean_absolute_difference_in_changes_between_members_as_percent_of_their_mean_size": 31.4}, "r²SCAN+rVV10 against rev-vdW-DF2": {"on_each_member's_sign": {"agree": 8, "disagree": 0}, "on_each_pair's_order": {"agree": 21, "disagree": 2, "too_close_to_tell": 5}, "mean_difference": 10.3, "mean_absolute_difference_as_percent_of_the_mean_size": 6.6, "mean_absolute_difference_in_changes_between_members_as_percent_of_their_mean_size": 26.1}, "PBE0-D4 against rev-vdW-DF2": {"on_each_member's_sign": {"agree": 7, "disagree": 0}, "on_each_pair's_order": {"agree": 18, "disagree": 0, "too_close_to_tell": 3}, "mean_difference": -18.6, "mean_absolute_difference_as_percent_of_the_mean_size": 11.8, "mean_absolute_difference_in_changes_between_members_as_percent_of_their_mean_size": 26.3}}}]}